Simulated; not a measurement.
{"formula": "SrGa2As2O7", "space_group": "R32", "property": "piezoelectric response", "method": {"name": "r²SCAN, from the Berry phases and stresses of strained cells, the Born charges and the vibrations at Γ, at 0 K", "program": "dft", "known_error": "In our tests of r²SCAN on three crystals like wurtzite, d₃₃ was 2 to 20% from the measured one, and a soft crystal's coefficients, or those whose electrons' and atoms' parts largely cancel, can be much further off."}, "notes": ["The coefficients are the independent ones of one domain, in Voigt's notation, with x along a and y in the plane of a and b. e is for a held strain, and d for a free crystal. Both change sign in the inverted crystal.", "The remaining notes are on the crystal's structure and ground state.", "The gap in r²SCAN is typically 20 to 30% too narrow, by our tests."], "caution": "Some of these results are doubtful; see the notes after them.", "structure": {"cell": {"a": 5.26, "c": 24.33}, "sites": [["Sr", "3a", 0, 0, 0], ["Ga", "6c", 0, 0, 0.4275], ["As", "6c", 0, 0, 0.231], ["O", "3b", 0, 0, 0.5], ["O", "18f", 0.0209, 0.4006, 0.9353]], "relaxed_in": "r²SCAN", "starting_structure": "a calculated one from the Open Quantum Materials Database"}, "values": {"largest_longitudinal_e_C_per_m2": 0.13, "largest_longitudinal_d_pC_per_N": 2.0, "largest_shear_d_pC_per_N": 4.1, "size_of_hydrostatic_d_pC_per_N": 0.0, "largest_longitudinal_g_mV_m_per_N": 19.9, "largest_thickness_coupling_k2_percent": 0.1, "largest_shear_thickness_coupling_k2_percent": 0.5, "largest_clamped_film_e31f_C_per_m2": 0.2, "largest_harvesting_figure_GPa": 0.41, "e_C_per_m2": {"e11": 0.13, "e14": 0.04}, "d_pC_per_N": null, "elastic_constants_GPa": {"C11": 130, "C12": 70.4, "C13": 35.6, "C33": 94.4, "C44": 13.1, "C14": 6.5}}, "ground_state": {"method": "r²SCAN", "program": "dft", "energy_above_hull_meV_per_atom": 10, "magnetic_order": "none"}, "notes_on_the_results": {"notes": ["Strain coefficients, for a free crystal, as calculated but too unsure to count: d₁₁ = 2.0 and d₁₄ = 1.2 pC/N.", "The longitudinal e is largest in size along a, at +0.13 C/m². Of that, −0.39 comes from the electrons with the atoms held, and +0.52 from the atoms' shifts.", "A plate's most nearly longitudinal thickness vibration has a coupling k² of up to 0.1%, with the plate's normal along a. Along it, the static permittivity with the cell held is 11.3, and the stiffness against stretching is 130 GPa. A shear thickness vibration's k² is up to 0.5%, with the normal along (x, y, z) = (0.00, 0.99, 0.12). Its motion is along (x, y, z) = (1.00, 0.00, 0.00), with an e of 0.13 C/m² in size and a stiffness at zero field of 30.9 GPa. The static permittivity along that normal is 11.2.", "In a film that its substrate holds in the plane, the transverse coefficient e₃₁,f, which is the charge on its faces for a stretch in the plane, is up to 0.20 C/m² in size, with the film's normal along a. With that normal, e₃₁,f is −0.20 C/m² for a stretch along (x, y, z) = (0.00, 0.98, −0.21), against −0.03 for one across that. Of the −0.20, +0.56 comes from the electrons with the atoms held, and −0.76 from the atoms' shifts. The harvesting figure e₃₁,f²/ε is up to 0.41 GPa, with the normal along a, where the film's relative permittivity is 11.3.", "The strain coefficients d are too unsure to count one by one, since together they would change by more than a quarter with C₁₁, C₂₂, … C₆₆ each 1 GPa stiffer and the vibrations stiffer by their likely error. Most of that change comes from the vibrations, the lowest of which is at 46 cm⁻¹. The largest longitudinal d is less sensitive, and is 2.0 pC/N in size, with the field along a. A plate's largest voltage coefficient g is less sensitive, and is 19.9 mV m/N in size, with the field along a. The largest shear coefficient is less sensitive, and is 4.1 pC/N in size, with the field along (x, y, z) = (0.00, 0.99, 0.14). The crystal isn't polar, so an equal pressure on all sides gives no polarisation.", "The electrons' and the atoms' parts largely cancel, so e and the figures that follow from it are rough."]}, "run_times": {"this_property": ["r²SCAN DFPT Γ-point phonons, permittivity and Born charges with their ground state (12 atoms, 49 k-points, further k-points of its own for the field's response): 16 s on 16 vCPUs (AMD EPYC).", "r²SCAN single point with Berry-phase polarisation, 5 runs (12 atoms, 5×5×5 k-mesh): 12 to 21 s each on 4 vCPUs (AMD EPYC), summing to 90 s.", "Together these used 10 vCPU-minutes."]}}